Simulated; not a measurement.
{"formula": "ZrO2", "space_group": "C2/m", "property": "electric field gradients and quadrupole couplings", "method": {"name": "r²SCAN", "program": "dft", "known_error": "In our tests on 74 crystals, 83 quadrupole couplings of various elements lay typically 10% from the measured ones, and within 25% four times in five, though small ones can be far off."}, "notes": ["The gradients are for atoms at rest. Vzz is the tensor's principal value of largest size. A coupling is the size of eQVzz/h, for the isotope's tabulated quadrupole moment Q (Stone, IAEA, INDC(NDS)-0833, 2021). A site's number counts its element's sites in the structure's order.", "The remaining notes are on the crystal's structure and ground state.", "The gap in r²SCAN is typically 20 to 30% too narrow, by our tests."], "caution": "Some of these results are doubtful; see the notes after them.", "values": {"sites": {"Zr1": {"Vzz_1e21_V_per_m2": 4.88, "asymmetry": 0.27, "isotope": "91Zr", "quadrupole_coupling_size_MHz": 20.8, "highest_NQR_line_MHz": 6.14}, "Zr2": {"Vzz_1e21_V_per_m2": -3.13, "asymmetry": 0.57, "isotope": "91Zr", "quadrupole_coupling_size_MHz": 13.3, "highest_NQR_line_MHz": 3.78}, "O1": {"Vzz_1e21_V_per_m2": -0.7, "asymmetry": 0.35, "Vzz_axis": "towards a neighbouring Zr", "isotope": "17O", "quadrupole_coupling_size_MHz": 0.431, "highest_NQR_line_MHz": 0.126}, "O2": {"Vzz_1e21_V_per_m2": -0.87, "asymmetry": 0.49, "Vzz_axis": "towards a neighbouring Zr", "isotope": "17O", "quadrupole_coupling_size_MHz": 0.538, "highest_NQR_line_MHz": 0.155}, "O3": {"Vzz_1e21_V_per_m2": -0.83, "asymmetry": 0.15, "Vzz_axis": "at 72° to its shortest bond (to Zr)", "isotope": "17O", "quadrupole_coupling_size_MHz": 0.515, "highest_NQR_line_MHz": 0.154}, "O4": {"Vzz_1e21_V_per_m2": -1.64, "asymmetry": 0.85, "Vzz_axis": "at 86° to its shortest bond (to Zr)", "isotope": "17O", "quadrupole_coupling_size_MHz": 1.02, "highest_NQR_line_MHz": 0.276}}}, "structure": {"cell": {"a": 13.262, "b": 3.986, "c": 7.058, "beta": 107.15}, "sites": [["Zr", "4i", 0.101, 0, 0.2117], ["Zr", "4i", 0.1925, 0, 0.7875], ["O", "4i", 0.0589, 0, 0.8781], ["O", "4i", 0.1295, 0, 0.5044], ["O", "4i", 0.2604, 0, 0.146], ["O", "4i", 0.3559, 0, 0.7902]], "relaxed_in": "r²SCAN", "starting_structure": "a calculated one from the Alexandria database"}, "ground_state": {"method": "r²SCAN", "program": "dft", "energy_above_hull_meV_per_atom": 91, "magnetic_order": "none"}, "notes_on_the_results": {"notes": ["By Löwdin's projections, O2's p orbital along the axis of Vzz holds 1.61 electrons, and the two across it 1.67 each on average; O3's p orbital along the axis of Vzz holds 1.71 electrons, and the two across it 1.67 each on average; O4's p orbital along the axis of Vzz holds 1.71 electrons, and the two across it 1.65 each on average. These counts move charge from anions to cations, so they compare only between sites with like neighbours, and to about 0.03 electron. In our tests an imbalance of under 0.2 electron followed the gradient poorly.", "Where the asymmetry is near 1, Vzz's sign and axis say little.", "The remaining notes are on the crystal's structure and ground state.", "The crystal lies 91 meV per atom above another structure of this formula, a measured one (COD 2300296) in space group P2_1/c."]}, "run_times": {"this_property": ["r²SCAN single point with electric field gradients (12 atoms, 225 k-points): 19 s on 4 vCPUs (Intel Xeon).", "r²SCAN single point (12 atoms, 225 k-points): 31 s on 4 vCPUs (Intel Xeon).", "Together these used 3.3 vCPU-minutes."]}}